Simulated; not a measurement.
{"formula": "Zn4V2O9", "space_group": "P2_1", "property": "Bader charges", "method": {"name": "r²SCAN, with Bader's analysis of the density", "program": "our DFT code", "known_error": "In our tests on over 100 crystals, our DFT code's and VASP's mean charges of an element differed by 0.01 e in the median, and by about 0.3 e at most, in perchlorates, where our DFT code's match a calculation with all the electrons."}, "notes": ["Sites are numbered by element in the order of the structure's list, and are given only where an element's atoms differ by 0.05 e or more.", "A Bader charge is not an oxidation state: in a salt it's usually smaller, and in an alloy it also counts how the atoms share the space.", "Our own script averages the atoms' charges, and gives any maximum of the density on a bond between two like atoms of a non-metal or metalloid to those atoms.", "The remaining notes are on the crystal's structure and ground state.", "In our tests on thirteen oxides of pentavalent V, the gap in r²SCAN was from 13% narrower than the measured one to 30% wider, and more often wider."], "values": {"mean_charges_e": {"Zn": 1.39, "V": 2.28, "O": -1.13}, "charges_of_unlike_sites_e": {"Zn1": 1.4, "Zn2": 1.38, "Zn3": 1.37, "Zn4": 1.43, "Zn5": 1.42, "Zn6": 1.35, "Zn7": 1.38, "Zn8": 1.4, "O1": -1.17, "O2": -1.13, "O3": -1.14, "O4": -1.04, "O5": -1.12, "O6": -1.09, "O7": -1.02, "O8": -1.11, "O9": -1.28, "O10": -1.27, "O11": -1.13, "O12": -1.14, "O13": -1.13, "O14": -1.08, "O15": -1.13, "O16": -1.05, "O17": -1.11, "O18": -1.11}, "mean_basin_volumes_Å3": {"Zn": 10.0, "V": 7.2, "O": 14.0}}, "structure": {"cell": {"a": 9.668, "b": 8.135, "c": 10.326, "beta": 117.27}, "sites": [["Zn", "2a", 0.0635, 0, 0.2366], ["Zn", "2a", 0.0664, 0.3881, 0.2273], ["Zn", "2a", 0.1937, 0.7516, 0.0824], ["Zn", "2a", 0.2519, 0.0067, 0.7402], ["Zn", "2a", 0.2607, 0.3815, 0.7376], ["Zn", "2a", 0.285, 0.7032, 0.3885], ["Zn", "2a", 0.3977, 0.4535, 0.2069], ["Zn", "2a", 0.4403, 0.0301, 0.2824], ["V", "2a", 0.0426, 0.7037, 0.5565], ["V", "2a", 0.144, 0.1747, 0.0035], ["V", "2a", 0.3598, 0.1893, 0.5201], ["V", "2a", 0.4679, 0.6776, 0.9696], ["O", "2a", 0.0115, 0.1823, 0.0794], ["O", "2a", 0.0582, 0.8779, 0.6616], ["O", "2a", 0.0796, 0.5307, 0.6683], ["O", "2a", 0.0716, 0.3143, 0.8707], ["O", "2a", 0.131, 0.1963, 0.6012], ["O", "2a", 0.1377, 0.9767, 0.9455], ["O", "2a", 0.1848, 0.7179, 0.5096], ["O", "2a", 0.1863, 0.1892, 0.3658], ["O", "2a", 0.2215, 0.541, 0.2342], ["O", "2a", 0.2591, 0.8911, 0.2555], ["O", "2a", 0.3205, 0.2277, 0.1486], ["O", "2a", 0.3455, 0.1949, 0.8852], ["O", "2a", 0.3462, 0.6293, 0.0455], ["O", "2a", 0.3825, 0.3712, 0.6076], ["O", "2a", 0.3971, 0.0252, 0.6404], ["O", "2a", 0.4155, 0.8554, 0.878], ["O", "2a", 0.4482, 0.5262, 0.8454], ["O", "2a", 0.4987, 0.1765, 0.4597]], "relaxed_in": "r²SCAN", "starting_structure": "a measured one from the Crystallography Open Database"}, "ground_state": {"method": "r²SCAN", "program": "our DFT code", "energy_above_hull_meV_per_atom": 8, "magnetic_order": "none"}, "run_times": {"this_property": ["Our DFT code, r²SCAN single point with Bader charges (60 atoms, 60 k-points): 1.9 min on 16 vCPUs (AMD EPYC)."]}}